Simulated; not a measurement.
{"formula": "SrNiPtGe2", "space_group": "I-4m2", "property": "plasma frequency and Fermi velocity", "method": {"name": "r²SCAN", "program": "The DFT code and BoltzTraP2 26.3.1", "known_error": "In our tests on 28 metals, its plasma frequencies missed the measured ones by 13% in the median and were mostly too high, most of all in the magnets Fe and FeSn, at 1.7 and 2.6 times the measured."}, "notes": ["BoltzTraP2 interpolated the bands from 525 irreducible k-points. The sums over the Fermi surface are at 300 K, without spin–orbit coupling. The plasma frequency is Drude's, unscreened. All electrons are taken to have one mean free path λ, which isn't calculated. Correlations that make electrons heavier are left out."], "structure": {"cell": {"a": 4.258, "c": 10.449}, "sites": [["Sr", "2a", 0, 0, 0], ["Ni", "2c", 0, 0.5, 0.25], ["Pt", "2d", 0, 0.5, 0.75], ["Ge", "4e", 0, 0, 0.3667]], "relaxed_in": "r²SCAN", "starting_structure": "a calculated one from the Alexandria database"}, "values": {"plasma_frequency_eV": 5.06, "rms_fermi_velocity_1e5_m_per_s": 5.65, "resistivity_times_mean_free_path_1e-16_ohm_m2": 11.2, "lowest_plasma_frequency_eV": 4.86, "highest_plasma_frequency_eV": 5.16, "resistivity_times_mean_free_path_along_best_axis_1e-16_ohm_m2": 10.1, "resistivity_times_mean_free_path_along_worst_axis_1e-16_ohm_m2": 14.3}, "ground_state": {"method": "r²SCAN", "program": "dft", "energy_above_hull_meV_per_atom": 52, "magnetic_order": "none"}, "notes_on_the_results": {"notes": ["The plasma frequency is 5.16 eV in the ab plane and 4.86 along c, with a root mean square of 5.06. On their own k-mesh, these sums have 0.58 states per eV and atom at the Fermi level.", "The resistivity times λ is 10.1 × 10⁻¹⁶ Ω m² in the ab plane and 14.3 along c, with a harmonic mean of 11.2."]}, "run_times": {"this_property": ["r²SCAN single point with band energies, 4 runs (5 atoms, 512 k-points): from 10 s (bands at 89 k-points) to 30 s (bands at 320 k-points) on 4 vCPUs (AMD EPYC), summing to 87 s.", "r²SCAN single point with band energies (5 atoms, 512 k-points, bands at 525 k-points): 13 s on 16 vCPUs (AMD EPYC).", "BoltzTraP2, band interpolation and Boltzmann transport, 3 runs (5 atoms, 4 bands): from 6 s (89 irreducible k-points) to 9 s (210 irreducible k-points) on 4 vCPUs (AMD EPYC), summing to 22 s.", "Together these used 11 vCPU-minutes."]}}